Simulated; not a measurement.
{"formula": "TiGeO4", "space_group": "P2_1/c", "property": "band gap", "method": {"name": "HSE06, without phonons or spin–orbit coupling, but for the values that name the coupling", "program": "dft", "known_error": "In our tests on 25 oxides of early transition metals to which it gave 2 to 4 eV, HSE06 missed the measured gap, mostly an edge of absorption, by 0.4 eV on average, and was usually too wide."}, "values": {"band_gap_eV": 3.22, "gap_type": "direct", "valence_top_at": "Γ", "conduction_bottom_at": "Γ", "least_direct_gap_eV": 3.22, "band_gap_with_spin_orbit_eV": 3.22}, "structure": {"cell": {"a": 5.373, "b": 4.492, "c": 5.347, "beta": 113.47}, "sites": [["Ti", "2a", 0, 0, 0], ["Ge", "2d", 0.5, 0, 0.5], ["O", "4e", 0.1603, 0.1864, 0.3554], ["O", "4e", 0.3534, 0.7023, 0.6571]], "relaxed_in": "r²SCAN", "starting_structure": "a calculated one from the Alexandria database"}, "ground_state": {"method": "r²SCAN", "program": "dft", "energy_above_hull_meV_per_atom": 46, "band_gap_eV": 1.95, "magnetic_order": "none"}, "notes_on_the_results": {"notes": ["Spin–orbit coupling doesn't change the gap in r²SCAN on this structure, and so is taken not to change HSE06's."]}, "run_times": {"this_property": ["HSE06 single point with band energies (12 atoms, 90 k-points, bands at 3 k-points): 17 s on 16 vCPUs (AMD EPYC).", "r²SCAN+SOC single point with band energies (12 atoms, 72 k-points, with a search for the band edges over many further k-points): 7 s on 16 vCPUs (AMD EPYC).", "Together these used 6.4 vCPU-minutes.", "Of these, the runs added for a study of the band edges with spin–orbit coupling (methods run: r²SCAN+SOC) used 1.9 vCPU-minutes.", "A calculation may also rest on runs that weren't added for it."]}}